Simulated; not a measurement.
{"what": "Modifying a surface, as before an etch: added F, on bare Ru(0001)", "coverage": "6 F atoms in the cell, which is 7.9 per nm², or 1/2 for each (1×1) cell of the unreconstructed face", "series": "The coverage changes, through 1, 3, 4, 6, 9, 12 and 18 in the cell.", "method": "Plane-wave PAW DFT in our DFT code, with a smooth cutoff centred on 570 eV, a shifted 4×4 mesh, a dipole correction, and Gaussian smearing of 0.2 eV, extrapolated to zero. Slabs and gases were relaxed in r²SCAN+rVV10. RPBE and rev-vdW-DF2 are single points on the r²SCAN+rVV10 structures and lattice, and of those only rev-vdW-DF2 has dispersion. The cell keeps the untreated lattice, so a modified layer can be strained. Energies have no zero-point, thermal or spin–orbit terms, and none is a barrier. Each slab's energy had a search for lower electronic states, spin-polarised ones included. Each gas is the lowest of a few shapes, in each functional's own lowest spin, which needn't be the measured ground state.", "starting_surface": "Ru₆₀, over 75.6 Å². The slab was cut from the bulk crystal, with 5 atomic layers. The lowest 2 are held at the bulk's places.", "search": "Basin hopping with short anneals, on the learned potentials PET-MAD-XS and PET-MAD-S (1.6), which have no spin, tried 11,329 structures, with the added atoms on the surface, in its bonds and beneath it. The lowest structures at a lower coverage (repeated at other sites) and with other added elements were also tried here, first on a learned potential. The surface's own atoms could move, but none was added or lost. A structure didn't count if a molecule had come off, if two like added atoms had bonded, if one lay among the held atoms, or if it stood over 6 Å above the starting top. DFT calculated 19 of them and relaxed 16, with PET-MAD-S choosing the optimiser's steps. DFT ranked them without spin, apart from the few that had a search for lower states, and then tried 1 of the others again with spin. The lowest in this cell needn't be the real surface's form, nor one that it can reach.", "known_errors": "This kind's check against measurements passed for structures, and missed for energies and levels. In r²SCAN+rVV10, 25 bond lengths of adatoms on metals, Si and Ge were off by a mean 1.3% (0.03 Å), and the commonest site was right in all 30 layers, though for I on Ni(100) the lowest structure was a rebuilt one, and not the measured overlayer. It overbound H, O, Cl and I on metals by a mean 12% of the bond to the free atom (0.41 eV in 14 cases, against a mark of 8%), and by 28% in the four with a halogen. On those 14, rev-vdW-DF2 erred by 12% and RPBE by 5%. They take the lowest calculated coverage, which can be below the measured one. In r²SCAN+rVV10, eight changes of a work function, ionisation energy or electron affinity were off by a mean 38% (0.51 eV, against a mark of 25%), and 11 of 12 measured signs were right. The largest error was 87% (2.6 eV), for O on diamond, where the search found a rebuilt layer that the real surface needn't have. Against nine measured enthalpies of reactions among main-group gases, the bare electronic energies were off by a mean 2% (0.16 eV) in r²SCAN+rVV10, 8% in RPBE, 5% in rev-vdW-DF2 and 2% in HSE06. Against four of tungsten's fluorides, which also lack spin–orbit coupling, r²SCAN+rVV10 overbound by a mean 7% (0.9 eV). Removal energies haven't been checked against measurements, and aren't etch rates. They can jump by several eV between coverages, with how well the hole heals. Of about 1,600 whose remaining atoms another calculation also reached, a fifth were over 10% lower with the rest in its lowest known form. RPBE's removal energies can be far below the others'. In one test each on Si, TiN and HfO₂, relaxing the slabs in RPBE at its own volume raised them by 1, 5 and 19% (up to 0.65 eV), which closed under a fifth of that difference. A second search, twice as hard and from another seed, ended over 0.05 eV a cell above or below the first in 3 of 78 plain overlayers, and in 33 of 76 rebuilt layers. Those 33 differed by a median 3% of the mean reaction energy (0.04 eV), and four by over 10%. On the same structures and one k-point, VASP differed from our DFT code by a mean 0.7% in both 173 reaction energies (0.01 eV) and 100 removal energies (0.03 eV). We relaxed two coverages of N on this face again in r²SCAN+rVV10, on a slab with two more free layers. That raised their mean energies from N₂ by 7 and 18% (0.10 and 0.03 eV), and moved their changes of the work function by under 10%.", "lowest_structure_in_r²SCAN+rVV10": "The added atoms lie on the surface, and break none of its back bonds.", "reaction_energies_eV (negative is downhill)": [{"reaction": "1/2 F₂(g) → F(surface)", "mean_from_the_starting_surface": {"r²SCAN+rVV10": -3.27, "RPBE": -2.67, "rev-vdW-DF2": -3.03}, "methods_on_its_sign": "they agree", "mean_from_4_to_6_in_the_cell": {"r²SCAN+rVV10": -3.11, "RPBE": -2.56, "rev-vdW-DF2": -2.9}}, {"reaction": "F(g) → F(surface)", "mean_from_the_starting_surface": {"r²SCAN+rVV10": -4.13, "RPBE": -3.65, "rev-vdW-DF2": -4.21}, "methods_on_its_sign": "they agree"}, {"reaction": "HF(g) → F(surface) + 1/2 H₂(g)", "mean_from_the_starting_surface": {"r²SCAN+rVV10": -0.46, "RPBE": 0.03, "rev-vdW-DF2": -0.32}, "methods_on_its_sign": "too near zero to tell"}], "taking_off_an_atom": {"about": "The energy to take one atom of the surface into the gas, alone or with ligands from within 5 Å. PET-MAD-S ranked up to 12 unlike atoms that have enough within that reach, mostly with only their own and the nearest others, and DFT relaxed what the easiest of those left behind. That had no further search, so each value is an upper bound on its reaction's energy in this cell. A lone atom was taken from a modified site. Bonds and moves are net changes, since a like atom can drop into the hole. Only these products were tried.", "from_this_surface": [{"leaves_as": "RuF(g)", "its_unpaired_electrons_in_r²SCAN+rVV10": 3, "energy_eV": {"r²SCAN+rVV10": 6.99, "RPBE": 5.7, "rev-vdW-DF2": 7.22}, "methods_on_the_sign": "they agree", "bonds_cut": {"Ru–Ru": 9}, "net_bonds_gained_by_the_rest": {"Ru–F": -1}, "its_ligands": "It had 1 of its 1 ligand already.", "atoms_tried": 7, "largest_move_of_the_rest_Å": 1.59}, {"leaves_as": "RuF₄(g)", "its_unpaired_electrons_in_r²SCAN+rVV10": 4, "energy_eV": {"r²SCAN+rVV10": 6.96, "RPBE": 4.81, "rev-vdW-DF2": 6.81}, "methods_on_the_sign": "they agree", "bonds_cut": {"Ru–Ru": 9, "Ru–F": 7}, "its_ligands": "It had 1 of its 4 ligands, and took 3 from other atoms.", "atoms_tried": 7, "largest_move_of_the_rest_Å": 0.13}, {"leaves_as": "RuF₅(g)", "its_unpaired_electrons_in_r²SCAN+rVV10": 3, "energy_eV": {"r²SCAN+rVV10": 7.56, "RPBE": 5.07, "rev-vdW-DF2": 7.15}, "methods_on_the_sign": "they agree", "bonds_cut": {"Ru–Ru": 9, "Ru–F": 10}, "net_bonds_gained_by_the_rest": {"Ru–F": -1}, "its_ligands": "It had 1 of its 5 ligands, and took 4 from other atoms.", "atoms_tried": 6, "largest_move_of_the_rest_Å": 2.94}], "from_the_starting_surface": [{"leaves_as": "Ru(g)", "its_unpaired_electrons_in_r²SCAN+rVV10": 4, "energy_eV": {"r²SCAN+rVV10": 8.33, "RPBE": 7.4, "rev-vdW-DF2": 8.71}, "methods_on_the_sign": "they agree", "bonds_cut": {"Ru–Ru": 9}, "atoms_tried": 1, "largest_move_of_the_rest_Å": 0.05}]}, "the_modified_layer": {"about": "All in r²SCAN+rVV10, as means over each group. For the surface's own atoms, two numbers are the values before and after the modification. Bonds are judged by distance. A back bond joins two of the starting surface's atoms, other than H and terminal groups, and counts as broken once it's 25% longer or another atom has gone into it. ICOHP (more negative for a stronger covalent bond, and not a bond energy) and the bond order ICOBI come from our DFT code's own, still provisional projection, and compare only between bonds of the same elements. Bader's charges are left out where their basins are in doubt. Löwdin's depend on the projection, and show only trends.", "added_atoms": [{"atoms": "4 F, bonded to 3 Ru, in an fcc hollow", "height_over_those_Å": 1.62, "Bader_charge_e": -0.63, "Löwdin_charge_e": -0.51, "F–Ru": {"length_Å": 2.236, "range_Å": [2.11, 2.4], "ICOHP_eV": -1.44, "ICOBI": 0.17}}, {"atoms": "2 F, bonded to 1 Ru", "height_over_those_Å": 1.9, "Bader_charge_e": -0.58, "Löwdin_charge_e": -0.47, "F–Ru": {"length_Å": 1.902, "ICOHP_eV": -4.02, "ICOBI": 0.46}}], "lowest_and_highest_added_atom_over_the_starting_top_Å": [1.61, 1.9], "mean_distance_to_the_nearest_like_added_atom_Å": {"F": 2.95}, "the_surface's_atoms": [{"atoms": "10 Ru, bonded to 1 F of the added atoms", "rise_Å": -0.01, "Bader_charge_e": [-0.06, 0.26], "change_of_Löwdin_charge_e": 0.24, "back_bonds_an_atom": {"before": 9.0, "kept": 9.0}, "kept_back_bonds": {"to": "Ru", "length_Å": [2.656, 2.651], "ICOHP_eV": [-1.57, -1.49], "ICOBI": [0.358, 0.339]}}, {"atoms": "2 Ru, bonded to 2 F of the added atoms", "rise_Å": -0.02, "Bader_charge_e": [-0.06, 0.3], "change_of_Löwdin_charge_e": 0.27, "back_bonds_an_atom": {"before": 9.0, "kept": 9.0}, "kept_back_bonds": {"to": "Ru", "length_Å": [2.656, 2.648], "ICOHP_eV": [-1.57, -1.46], "ICOBI": [0.358, 0.34]}}], "broken_back_bonds_in_the_cell": 0}, "levels_eV": {"work_function_before_and_after": {"r²SCAN+rVV10": [5.08, 6.83], "RPBE": [4.8, 6.44], "rev-vdW-DF2": [5.23, 6.84]}, "its_change": {"r²SCAN+rVV10": 1.75, "RPBE": 1.65, "rev-vdW-DF2": 1.6}}, "other_structures": {"others_that_r²SCAN+rVV10_relaxed_to_within_0.01_to_0.2_eV_a_cell": 12, "some_with_other_sites_or_bonds (which needn't be the next lowest)": [{"r²SCAN+rVV10_energy_above_this_one_eV_a_cell": 0.01, "added_atoms": "3 F bonded to 2 Ru; 3 F bonded to 3 Ru, in an fcc hollow. Broken bonds of the surface's own: 0."}, {"r²SCAN+rVV10_energy_above_this_one_eV_a_cell": 0.14, "added_atoms": "6 F bonded to 3 Ru, in an fcc hollow. Broken bonds of the surface's own: 0."}, {"r²SCAN+rVV10_energy_above_this_one_eV_a_cell": 1.91, "added_atoms": "4 F bonded to 2 Ru; 2 F bonded to 3 Ru. Broken bonds of the surface's own: 6."}]}, "structure": {"about": "Relaxed in r²SCAN+rVV10, in Cartesian Å, and without its 36 deepest atoms.", "cell": [[9.343, 0.0, 0.0], [-4.671, 8.091, 0.0], [0.0, 0.0, 28.0]], "added": ["F 0.78 1.43 12.35", "F 0.77 6.66 12.35", "F 6.90 1.16 12.07", "F -2.44 6.92 12.07", "F 6.85 4.04 12.05", "F 2.35 4.04 12.05"], "others": ["Ru 0.79 1.36 10.44", "Ru 0.79 6.73 10.44", "Ru 5.48 4.05 10.44", "Ru 5.49 1.34 10.44", "Ru -3.86 6.75 10.44", "Ru 7.76 0.03 10.44", "Ru -1.59 8.07 10.44", "Ru 3.13 5.36 10.44", "Ru 3.13 2.73 10.44", "Ru 7.77 2.69 10.43", "Ru -1.58 5.41 10.43", "Ru 0.85 4.05 10.43", "Ru -0.78 4.05 8.44", "Ru 3.90 1.35 8.43", "Ru 3.90 6.74 8.43", "Ru -0.77 6.75 8.41", "Ru -0.77 1.34 8.41", "Ru 3.89 4.05 8.40", "Ru 1.56 5.40 8.40", "Ru 1.56 2.69 8.40", "Ru 6.22 5.40 8.40", "Ru 6.22 2.69 8.40", "Ru 1.56 0.01 8.39", "Ru 1.56 8.09 8.39"]}, "second_code": {"method": "r²SCAN+rVV10 single points on the same structures, in our DFT code and in VASP (600 eV), in eV. Both use one k-point, so they compare the codes and aren't converged values.", "1/2 F₂(g) → F(surface)": {"our DFT code": -3.26, "VASP": -3.27}}, "run_times": ["r²SCAN+rVV10 relaxation of the starting surface in our DFT code, with other functionals' single points (60 atoms): 1,466 s on 16 vCPUs (AMD EPYC).", "r²SCAN+rVV10 relaxations of a gas in our DFT code, with other functionals' single points, 8 runs (1 to 6 atoms): 29 to 2,480 s each on 8 vCPUs (AMD EPYC, Intel Xeon).", "relaxations with the treatment undone, on the learned potential PET-MAD-S (1.6): 15 s on 32 vCPUs (Intel Xeon).", "r²SCAN+rVV10 relaxations of the surfaces that products leave behind, in our DFT code, with other functionals' single points, 2 runs (59 to 60 atoms): 719 to 4,178 s each on 32 vCPUs (AMD EPYC).", "basin hopping on the learned potentials PET-MAD-XS and PET-MAD-S (1.6), 2 runs (66 atoms): 793 to 795 s each on 16 vCPUs (AMD EPYC).", "r²SCAN+rVV10 relaxations of a coverage's candidates in our DFT code, with other functionals' single points, 4 runs (66 atoms): 1,108 to 10,347 s each on 32 vCPUs (AMD EPYC, AMD EPYC 9755, Intel Xeon).", "relaxations with a learned potential, and not DFT, 2 runs (66 atoms): 1 to 2 s each on one shared H100.", "a look for atoms to remove, on the learned potential PET-MAD-S (1.6): 29 s on 32 vCPUs (AMD EPYC 9755).", "single point with r²SCAN+rVV10 in our DFT code, 2 runs (60 to 66 atoms): 226 to 264 s each on 16 vCPUs (AMD EPYC)."]}